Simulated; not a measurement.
{"formula": "Ta2Pd3Se8", "space_group": "Pbam", "property": "point defect", "of": {"defect": "Ta on Pd's site", "site": ["Pd", "4g", 0.1406, 0.2782, 0]}, "method": {"name": "HSE06 supercell at one k-point, with the atoms held where r²SCAN left them after a search in PBEsol, and corrected for its size", "program": "VASP 6.6.1, with our DFT code for the band gap and the permittivities, and pydefect 0.10.1 for the correction"}, "notes": ["Only the nearest neighbours are listed, so longer bonds may be left out.", "A shallow level's depth isn't the hybrid's own, since the model takes its mass and permittivity from the study in r²SCAN."], "structure": {"cell": {"a": 11.053, "b": 15.456, "c": 3.583}, "sites": [["Pd", "2a", 0, 0, 0], ["Pd", "4g", 0.1406, 0.2782, 0], ["Ta", "4h", 0.2007, 0.8769, 0.5], ["Se", "4g", 0.0322, 0.8434, 0], ["Se", "4g", 0.2223, 0.9996, 0], ["Se", "4h", 0.0679, 0.3759, 0.5], ["Se", "4h", 0.2334, 0.7134, 0.5]], "relaxed_in": "r²SCAN", "starting_structure": "a calculated one from the Materials Project"}, "values": {"host_band_gap_eV": 1.24, "stable_charges": [2, 1, 0], "further_charges_may_be_stable": true, "transition_levels": [{"charges": "+2/+1", "above_valence_band_eV": 0.01, "below_conduction_band_eV": 1.22}, {"charges": "+1/0", "above_valence_band_eV": 1.19, "below_conduction_band_eV": 0.05, "kind": "shallow donor"}]}, "ground_state": {"method": "r²SCAN", "program": "our DFT code", "energy_above_hull_meV_per_atom": 0, "magnetic_order": "none"}, "notes_on_the_results": {"notes": ["Charges from +3 to +1 were calculated, in a supercell of 78 atoms whose images lie 10.7 Å apart. There, at one mean-value k-point, away from Γ, VASP relaxed 14 defect structures with PBEsol, and then, with r²SCAN, the best at each charge that the defect held. A relaxation stops, often at its first step in the second functional, once it is predicted to gain under 4 meV more in the first or 8 meV in the second, and that gain is counted. One that runs out of steps may have up to 50 meV left. The size correction (after Kumagai and Oba) uses a static permittivity of 11.5 to 17.7 by axis. Of two sites it is on the one that is lowest at a charge of +3, by 0.24 eV in PBEsol. Its other charges were started only there, and on another site its levels may differ.", "VASP then ran HSE06 on three of the defect's structures and on the perfect cell, with the atoms held. Those are the states that were stable in r²SCAN or might become so, with any other spin that lay lowest in PBEsol but that neither of the two could hold, and the hybrid hasn't tested any other charge. The valence-band top is the perfect cell's highest level, moved by r²SCAN's step from its k-point to the true top, and the gap of 1.2 eV is HSE06's by our DFT code. These values leave out spin–orbit coupling, which narrows the ground state's gap by 0.02 eV.", "As the Fermi level rises through the gap, the defect's charge goes from +2 to +1, then 0. (+2/+1) lies 0.01 eV above the valence-band top and 1.22 eV below the conduction-band bottom. (+1/0) is shallow: no supercell had that charge, and a hydrogen-like model with a calculated band mass of 0.65 free-electron masses binds it by roughly 0.05 eV. No negative state was found to be stable in the gap.", "Counting from the valence-band top, the study from r²SCAN's energies, in the same gap, has (+2/+1) at 0.14 eV; (+1/0) shallow, about 0.05 eV from the conduction-band bottom by a hydrogen-like model.", "At a charge of +2, with one unpaired electron and 79% of the atoms' spin on three Ta, it has 5 Se at 2.48 to 2.58 Å, where Pd had 5 Se at 2.48 to 2.68 Å and 2 Ta at 2.93 Å (of which 2 Ta are now 3.20 to 3.27 Å away), and lies 0.4 Å off the site. At a charge of +1, it has 5 Se at 2.48 to 2.59 Å and 2 Ta at 3.08 to 3.13 Å, where Pd had 5 Se at 2.48 to 2.68 Å and 2 Ta at 2.93 Å, and lies 0.3 Å off the site.", "Where Ta has a partly filled d or f shell, its levels are less sure, since its structures and spins come from semilocal functionals, and a hybrid too can misplace such a shell. This method can miss carriers that trap themselves on low-spin Co in its oxides, so it may miss one on Pd here, and a shallow level may in truth be deep. No run was made at a charge of 0, so a deeper state there isn't ruled out. No run was made at a negative charge, since the search stops where PBEsol shows no level of the defect's own for more electrons, so such a state isn't ruled out. That near the valence-band top, and at so high a charge, (+2/+1) may not lie in the gap at all, given the error of the correction for the cell's size.", "The remaining notes are on the crystal's structure and ground state.", "At its size, the gap in r²SCAN is typically 20 to 40% too narrow, by our tests, and can be under half the real one."], "on_the_method": {"known_error": "This sort of defect wasn't checked systematically, but donors' levels deeper than 0.1 eV were 0.3 eV from measured ones on average, and anion vacancies' 0.5 eV."}}, "run_times": {"this_property": ["Our DFT code, r²SCAN single point (26 atoms, 20 k-points): 28 s on 4 vCPUs (AMD EPYC).", "Our DFT code, HSE06 single point with band energies (26 atoms, 24 k-points, bands at 5 k-points): 6.0 min on 32 vCPUs (AMD EPYC).", "Our DFT code, HSE06 single point (26 atoms, 24 k-points): 4.1 min on 32 vCPUs (AMD EPYC).", "Our DFT code, r²SCAN single point with band energies (26 atoms, 32 k-points, bands at 4 k-points): 44 s on 4 vCPUs (AMD EPYC).", "Our DFT code, r²SCAN DFPT Γ-point phonons, permittivity and Born charges with their ground state (26 atoms, 40 k-points, 144-point k-mesh for the density and further k-points of its own for the field's response): 18 s on one H100 GPU.", "pydefect, finite-size charge corrections, 20 runs: 2 to 4 s each on 4 vCPUs, summing to 50 s.", "Its runs, timed or not, include those on the perfect crystal, and the semilocal search for the defect's structures."]}}